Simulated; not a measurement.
{"material": "amorphous B₂Si₂O₇ on monolayer MoTe₂", "family": "amorphous insulators on monolayer channels", "design": {"channel": "MoTe2", "host": "Si", "guest": "B", "share": 0.5, "nitrogen": 0}, "what": "one periodic stack of amorphous B₂Si₂O₇ and monolayer MoTe₂, with two interfaces", "formula": "Mo12B30H8O109Si30Te24", "method": "A stack is periodic, with one perfect trigonal prismatic sheet of 12 formula units between the two faces of a film of the insulator. The film was melted and quenched alone by the learned potential PET-MAD, with every mass set to 25 u, and four hydrogens on each face, which extra anions balance (two H₂O in an oxide). Restraints kept it within 21 Å, the anions apart, and each hydrogen on an anion near its face. That potential, with D3's dispersion, laid the sheet on the film and set the stack's height. Then r²SCAN+rVV10 relaxed its atoms for up to about eight steps at Γ, and r²SCAN at one other k-point lined up the sheet and the film's middle by the potentials at their atoms. The insulator's edges are medians over 6 cells of the glass alone, which PET-MAD quenched and r²SCAN relaxed. They are from PBE0 with 1/ε∞ of exact exchange, in one snapshot of PET-MAD's zero-point and 300 K vibrations. The sheet is cut from the 2H crystal, as r²SCAN+rVV10 relaxes that. Its edges are the free sheet's in HSE06, each moved as spin–orbit coupling moves r²SCAN's. The code is our DFT code, but for the crystal, the spin–orbit shifts and the glass's ε∞, which are VASP's.", "check_against_measurements": {"summary": "This method failed its check, against 20 barriers for holes by photoemission on MoS₂ and WS₂ of one or more layers. A change of insulator was 1.31 eV off (root mean square), where 0.5 was allowed and predicting no change gives 1.28. The values were 1.0 eV off, and the worst, one each of TiO₂ and ZnO, 2.5 eV. Three changes of channel on silica were 0.95 eV off, against 0.57. Six conduction edges by internal photoemission were from 0.4 eV too low to 1.4 eV too high. These figures are from before hydrogen was tethered to the anions in the melt. The channel's gap, which the barrier for electrons subtracts, is unchecked, as are the density, the permittivity and the bonds.", "properties": {}}, "caveats": ["The barriers rest on the dipoles of the film's faces, which the potential and the assumed amount of hydrogen set, and the standard errors leave that out. The potential feels no long-range field, and nothing keeps a film unpolarised. So a stack's barriers are for the film's middle, between faces whose own can differ by 2 eV. An insulator that is grown on a sheet may meet it quite differently, and its screening of the sheet's gap isn't included.", "A stack has a gap if r²SCAN gives it over 0.3 eV at its one k-point. The others are averaged in, and the mean is unsound if they are the majority.", "By our own rule, a cell is partly crystallised if its cations' strongest Bragg peak is over half a perfect crystal's. Glassy ones have 0.15 to 0.4 of it, and some lie between.", "The hybrid's gaps of these glasses can miss those of real films by about 2 eV either way. Silica's is 9.9 eV against a measured 8.9 (Afanas'ev and Stesmans, 2000).", "The quick quench leaves defects in some films, such as molecules of water, or silicon with under four anions."], "against_photoemission": "This very pair wasn't compared. In the check's SiO₂ on multilayer MoTe₂, the insulator's conduction edge over the channel's valence edge is 0.28 eV below one group's measured value. This design may miss by another amount.", "this_stack": {"electron_barrier_ev": 1.439, "hole_barrier_ev": 7.614, "r2scan_gap_at_one_k_point_ev": 1.526}, "mean_of_all_stacks": {"electron_barrier_ev": 2.542, "hole_barrier_ev": 6.511, "percent_with_a_gap": 100.0}, "partly_crystallised": false, "strongest_bragg_peak_of_the_cations": 0.142, "closest_pair_across_without_hydrogen": {"atoms": "Te–O", "angstrom": 3.2}, "hydrogens_on_no_anion": 0, "oxygens_with_two_or_more_hydrogens": 0, "silicons_with_under_four_anions": 0, "quench_ps": 13.8, "structure_from_learned_potential": {"lattice_angstrom": [[12.271, 0.0, 0.0], [-6.135, 10.627, 0.0], [0.0, 0.0, 28.959]], "sites_fractional": [["Mo", 0.1579, 0.6498, 0.0569], ["Te", 0.8259, 0.3157, 0.9935], ["Te", 0.8218, 0.3134, 0.1174], ["Mo", 0.3237, 0.9831, 0.0564], ["Te", 0.9917, 0.6498, 0.9946], ["Te", 0.9908, 0.6487, 0.1187], ["Mo", 0.1575, 0.1497, 0.0578], ["Te", 0.8236, 0.8155, 0.9953], ["Te", 0.8239, 0.8164, 0.119], ["Mo", 0.3242, 0.4827, 0.0573], ["Te", 0.9909, 0.148, 0.9953], ["Te", 0.9904, 0.1488, 0.1197], ["Mo", 0.4916, 0.8167, 0.0564], ["Te", 0.1562, 0.481, 0.996], ["Te", 0.1569, 0.4825, 0.1191], ["Mo", 0.4905, 0.3165, 0.0564], ["Te", 0.1564, 0.9838, 0.9949], ["Te", 0.1572, 0.9816, 0.1191], ["Mo", 0.6571, 0.6493, 0.0571], ["Te", 0.3224, 0.316, 0.9949], ["Te", 0.3251, 0.3164, 0.1193], ["Mo", 0.8242, 0.983, 0.057], ["Te", 0.4903, 0.6487, 0.9947], ["Te", 0.491, 0.6505, 0.119], ["Mo", 0.6574, 0.1487, 0.0549], ["Te", 0.3248, 0.817, 0.9949], ["Te", 0.3252, 0.8171, 0.1184], ["Mo", 0.8247, 0.4821, 0.0562], ["Te", 0.4896, 0.1496, 0.9939], ["Te", 0.4918, 0.1496, 0.1175], ["Mo", 0.9907, 0.8161, 0.0569], ["Te", 0.6579, 0.4835, 0.9947], ["Te", 0.6581, 0.4819, 0.1187], ["Mo", 0.9901, 0.3141, 0.0571], ["Te", 0.6591, 0.9816, 0.9934], ["Te", 0.6568, 0.9843, 0.1178], ["O", 0.0365, 0.6408, 0.5162], ["Si", 0.2938, 0.0264, 0.4895], ["O", 0.4067, 0.8367, 0.5259], ["O", 0.9462, 0.608, 0.3034], ["O", 0.5299, 0.5596, 0.5681], ["O", 0.0135, 0.0835, 0.5995], ["O", 0.9467, 0.7054, 0.4571], ["B", 0.2618, 0.3639, 0.5871], ["B", 0.3001, 0.8852, 0.6927], ["O", 0.7026, 0.5854, 0.4562], ["B", 0.9673, 0.5192, 0.3241], ["Si", 0.9288, 0.1951, 0.8725], ["Si", 0.6539, 0.1096, 0.5906], ["O", 0.6683, 0.6971, 0.8277], ["Si", 0.5885, 0.5636, 0.803], ["O", 0.2987, 0.9909, 0.3671], ["O", 0.2708, 0.6899, 0.5919], ["O", 0.6856, 0.3741, 0.507], ["O", 0.3162, 0.4738, 0.3639], ["O", 0.6098, 0.182, 0.685], ["O", 0.4841, 0.1765, 0.3228], ["O", 0.118, 0.8231, 0.2663], ["O", 0.2924, 0.7629, 0.8115], ["O", 0.1564, 0.5115, 0.6754], ["B", 0.7076, 0.505, 0.6509], ["Si", 0.2524, 0.626, 0.7089], ["O", 0.0673, 0.0409, 0.673], ["O", 0.8739, 0.9672, 0.3557], ["O", 0.1138, 0.2773, 0.695], ["B", 0.9948, 0.9922, 0.6291], ["O", 0.2768, 0.4414, 0.4529], ["B", 0.9155, 0.0525, 0.7931], ["O", 0.5878, 0.4488, 0.6338], ["Si", 0.1734, 0.9026, 0.3968], ["O", 0.4341, 0.0454, 0.4949], ["O", 0.8215, 0.2156, 0.2447], ["B", 0.3509, 0.1521, 0.2278], ["O", 0.5199, 0.3228, 0.7185], ["O", 0.5198, 0.4001, 0.4765], ["O", 0.9337, 0.8218, 0.3099], ["B", 0.8686, 0.1699, 0.6455], ["Si", 0.2478, 0.4592, 0.5052], ["B", 0.2318, 0.6373, 0.8007], ["Si", 0.3833, 0.3009, 0.7293], ["B", 0.3628, 0.2167, 0.4307], ["B", 0.2423, 0.9736, 0.5852], ["O", 0.7066, 0.7543, 0.5906], ["O", 0.2769, 0.7638, 0.6914], ["O", 0.8359, 0.0852, 0.9049], ["O", 0.3002, 0.1535, 0.4698], ["O", 0.5123, 0.3385, 0.5536], ["O", 0.7612, 0.1368, 0.421], ["O", 0.6772, 0.4992, 0.7994], ["O", 0.6854, 0.2527, 0.5835], ["Si", 0.7229, 0.0747, 0.264], ["B", 0.3606, 0.5511, 0.3278], ["Si", 0.2109, 0.0432, 0.6741], ["Si", 0.3821, 0.7164, 0.5556], ["O", 0.4665, 0.1782, 0.2339], ["O", 0.0776, 0.6205, 0.4395], ["Si", 0.6445, 0.3147, 0.709], ["O", 0.8307, 0.9293, 0.8], ["O", 0.5584, 0.9422, 0.4561], ["O", 0.828, 0.0117, 0.4595], ["O", 0.6878, 0.3184, 0.2711], ["O", 0.2564, 0.4573, 0.8963], ["O", 0.1824, 0.5991, 0.758], ["B", 0.3619, 0.3518, 0.823], ["O", 0.9214, 0.9843, 0.5294], ["O", 0.1704, 0.3747, 0.6092], ["O", 0.8571, 0.4856, 0.574], ["O", 0.2035, 0.9156, 0.6935], ["O", 0.2594, 0.2946, 0.8513], ["O", 0.5375, 0.0472, 0.3805], ["Si", 0.8238, 0.7368, 0.6047], ["O", 0.8854, 0.4464, 0.2161], ["O", 0.8893, 0.4697, 0.8194], ["B", 0.0195, 0.6564, 0.471], ["O", 0.5315, 0.0345, 0.6239], ["Si", 0.016, 0.1309, 0.704], ["O", 0.2392, 0.0524, 0.619], ["O", 0.3213, 0.8511, 0.2351], ["B", 0.5742, 0.3707, 0.5123], ["O", 0.8219, 0.8232, 0.477], ["Si", 0.9647, 0.629, 0.5641], ["B", 0.2012, 0.7477, 0.5971], ["B", 0.0765, 0.6423, 0.3934], ["O", 0.6397, 0.885, 0.858], ["O", 0.8865, 0.6877, 0.2323], ["O", 0.0757, 0.2567, 0.8903], ["O", 0.6669, 0.9261, 0.3764], ["O", 0.8351, 0.8622, 0.8865], ["O", 0.1207, 0.7612, 0.3767], ["B", 0.2434, 0.5505, 0.8767], ["O", 0.9965, 0.0805, 0.755], ["O", 0.2099, 0.9164, 0.4516], ["B", 0.8509, 0.1283, 0.4459], ["O", 0.7764, 0.0539, 0.3119], ["O", 0.2867, 0.1685, 0.7038], ["Si", 0.4956, 0.4255, 0.5912], ["O", 0.2513, 0.6449, 0.9043], ["O", 0.3563, 0.2849, 0.7841], ["O", 0.9082, 0.3182, 0.8693], ["Si", 0.4444, 0.1016, 0.3713], ["O", 0.6237, 0.0417, 0.5404], ["Si", 0.9754, 0.2961, 0.5077], ["B", 0.5816, 0.684, 0.5799], ["O", 0.2604, 0.877, 0.5977], ["O", 0.3833, 0.6212, 0.7155], ["Si", 0.9271, 0.8719, 0.3612], ["Si", 0.7418, 0.8436, 0.8434], ["O", 0.5365, 0.5853, 0.7537], ["O", 0.7909, 0.6294, 0.6432], ["O", 0.3393, 0.6019, 0.5204], ["O", 0.71, 0.3148, 0.8491], ["O", 0.3111, 0.621, 0.3069], ["B", 0.4213, 0.6625, 0.2803], ["O", 0.2216, 0.5455, 0.8304], ["O", 0.9757, 0.1986, 0.5454], ["O", 0.5896, 0.0725, 0.2721], ["O", 0.4699, 0.7502, 0.2469], ["O", 0.7128, 0.3279, 0.7576], ["O", 0.7715, 0.1085, 0.6156], ["B", 0.5199, 0.0676, 0.668], ["O", 0.8583, 0.3157, 0.5181], ["O", 0.4682, 0.5895, 0.2998], ["Si", 0.9677, 0.7341, 0.2798], ["Si", 0.5593, 0.1856, 0.2766], ["O", 0.4196, 0.9875, 0.6944], ["O", 0.0285, 0.5404, 0.3648], ["B", 0.8415, 0.3649, 0.8491], ["B", 0.7707, 0.9795, 0.3478], ["B", 0.9676, 0.0884, 0.5561], ["O", 0.0657, 0.9399, 0.3856], ["O", 0.9593, 0.235, 0.4571], ["Si", 0.8253, 0.7177, 0.4455], ["O", 0.3275, 0.2892, 0.4066], ["O", 0.9299, 0.1512, 0.8186], ["O", 0.9277, 0.8685, 0.6281], ["O", 0.9497, 0.2976, 0.6447], ["Si", 0.7393, 0.4108, 0.8039], ["Si", 0.1007, 0.37, 0.6568], ["Si", 0.8304, 0.3483, 0.2588], ["B", 0.2214, 0.8347, 0.2507], ["Si", 0.6279, 0.0104, 0.4085], ["O", 0.0734, 0.679, 0.6031], ["O", 0.3684, 0.4195, 0.7121], ["O", 0.5114, 0.7419, 0.5807], ["Si", 0.7719, 0.357, 0.5458], ["O", 0.3537, 0.3572, 0.6117], ["O", 0.8938, 0.7111, 0.5624], ["B", 0.4289, 0.5423, 0.7273], ["O", 0.2283, 0.9971, 0.5402], ["Si", 0.5082, 0.9685, 0.5041], ["O", 0.9184, 0.4035, 0.3044], ["B", 0.1967, 0.3357, 0.8784], ["B", 0.5785, 0.5061, 0.4495], ["O", 0.1039, 0.4275, 0.51], ["O", 0.7404, 0.4364, 0.6784], ["O", 0.831, 0.7512, 0.3913], ["B", 0.8595, 0.944, 0.488], ["O", 0.8861, 0.0941, 0.6772], ["Si", 0.3571, 0.4324, 0.4109], ["O", 0.2692, 0.3669, 0.5399], ["O", 0.4632, 0.4674, 0.8328], ["O", 0.2426, 0.1265, 0.2204], ["O", 0.4535, 0.1941, 0.4123], ["O", 0.5081, 0.5271, 0.4184], ["O", 0.7045, 0.9691, 0.2269], ["H", 0.4163, 0.7876, 0.2412], ["H", 0.8746, 0.5193, 0.2178], ["H", 0.63, 0.8867, 0.2315], ["H", 0.8693, 0.7457, 0.2157], ["H", 0.6854, 0.9627, 0.8763], ["H", 0.3552, 0.7886, 0.8354], ["H", 0.856, 0.9434, 0.9005], ["H", 0.2253, 0.6974, 0.8886]]}, "structure_after_r2scan": {"lattice_angstrom": [[12.271, 0.0, 0.0], [-6.135, 10.627, 0.0], [0.0, 0.0, 28.959]], "sites_fractional": [["Mo", 0.0894, 0.5831, 0.0603], ["Te", 0.7555, 0.25, 0.9972], ["Te", 0.7541, 0.2491, 0.1223], ["Mo", 0.2521, 0.9166, 0.0607], ["Te", 0.9214, 0.5838, 0.9985], ["Te", 0.921, 0.5847, 0.1201], ["Mo", 0.0898, 0.0839, 0.0606], ["Te", 0.7541, 0.7497, 0.9982], ["Te", 0.7562, 0.7514, 0.1228], ["Mo", 0.2539, 0.4168, 0.0601], ["Te", 0.9226, 0.0833, 0.9987], ["Te", 0.9221, 0.0844, 0.1222], ["Mo", 0.4221, 0.752, 0.0601], ["Te", 0.0878, 0.4172, 0.9978], ["Te", 0.0886, 0.4167, 0.1226], ["Mo", 0.4222, 0.2527, 0.0601], ["Te", 0.0884, 0.9185, 0.9976], ["Te", 0.0876, 0.9178, 0.1232], ["Mo", 0.5902, 0.5832, 0.061], ["Te", 0.2548, 0.2509, 0.9979], ["Te", 0.2555, 0.2517, 0.1225], ["Mo", 0.754, 0.9165, 0.0604], ["Te", 0.4239, 0.5841, 0.999], ["Te", 0.4214, 0.5841, 0.1221], ["Mo", 0.5899, 0.0829, 0.0596], ["Te", 0.2543, 0.7523, 0.9989], ["Te", 0.2547, 0.7504, 0.1226], ["Mo", 0.7524, 0.4144, 0.0599], ["Te", 0.421, 0.0837, 0.9986], ["Te", 0.4222, 0.0837, 0.1208], ["Mo", 0.9225, 0.7537, 0.0599], ["Te", 0.5883, 0.4177, 0.9977], ["Te", 0.5887, 0.4162, 0.1229], ["Mo", 0.9218, 0.2513, 0.0602], ["Te", 0.5887, 0.9162, 0.9971], ["Te", 0.5875, 0.9168, 0.1222], ["O", 0.0707, 0.6671, 0.517], ["Si", 0.3152, 0.0487, 0.487], ["O", 0.4219, 0.8484, 0.524], ["O", 0.9741, 0.6249, 0.3072], ["O", 0.5368, 0.5681, 0.566], ["O", 0.0159, 0.0969, 0.5996], ["O", 0.9456, 0.6725, 0.4557], ["B", 0.2755, 0.3744, 0.5914], ["B", 0.3038, 0.8966, 0.6906], ["O", 0.7155, 0.6314, 0.4598], ["B", 0.9969, 0.5372, 0.3269], ["Si", 0.9148, 0.2007, 0.8661], ["Si", 0.6648, 0.1257, 0.5887], ["O", 0.6513, 0.7045, 0.8282], ["Si", 0.5758, 0.5714, 0.8037], ["O", 0.3245, 0.0208, 0.3662], ["O", 0.2929, 0.7135, 0.5936], ["O", 0.7079, 0.4047, 0.5067], ["O", 0.3232, 0.4959, 0.3686], ["O", 0.6132, 0.1955, 0.6837], ["O", 0.5217, 0.1986, 0.3212], ["O", 0.1193, 0.8087, 0.2507], ["O", 0.3664, 0.7774, 0.8053], ["O", 0.1562, 0.5201, 0.679], ["B", 0.7249, 0.5174, 0.6492], ["Si", 0.2588, 0.6402, 0.7096], ["O", 0.0695, 0.05, 0.672], ["O", 0.8783, 0.9543, 0.3563], ["O", 0.1108, 0.2821, 0.6997], ["B", 0.001, 0.0043, 0.628], ["O", 0.2912, 0.4447, 0.4569], ["B", 0.9045, 0.0535, 0.7917], ["O", 0.6125, 0.461, 0.6265], ["Si", 0.199, 0.9257, 0.3942], ["O", 0.4522, 0.0596, 0.4925], ["O", 0.8637, 0.232, 0.2508], ["B", 0.3782, 0.1265, 0.2283], ["O", 0.5198, 0.3397, 0.71], ["O", 0.5447, 0.4283, 0.4732], ["O", 0.9641, 0.8343, 0.3058], ["B", 0.8764, 0.1806, 0.6448], ["Si", 0.2574, 0.4679, 0.5077], ["B", 0.274, 0.6556, 0.8015], ["Si", 0.3849, 0.3146, 0.726], ["B", 0.3948, 0.2429, 0.4277], ["B", 0.2545, 0.9929, 0.5826], ["O", 0.7204, 0.7585, 0.5869], ["O", 0.2776, 0.7746, 0.6898], ["O", 0.8054, 0.0912, 0.8934], ["O", 0.3312, 0.1796, 0.467], ["O", 0.5197, 0.349, 0.5482], ["O", 0.78, 0.1418, 0.4195], ["O", 0.6629, 0.5055, 0.8012], ["O", 0.7004, 0.2698, 0.5799], ["Si", 0.7564, 0.0903, 0.2644], ["B", 0.3739, 0.5859, 0.3361], ["Si", 0.2138, 0.0547, 0.6724], ["Si", 0.3972, 0.7312, 0.5555], ["O", 0.5001, 0.1973, 0.2326], ["O", 0.1258, 0.6552, 0.4408], ["Si", 0.6435, 0.3267, 0.7081], ["O", 0.8181, 0.9332, 0.8015], ["O", 0.577, 0.9531, 0.4557], ["O", 0.856, 0.0204, 0.4555], ["O", 0.7257, 0.3371, 0.2696], ["O", 0.2432, 0.4441, 0.8961], ["O", 0.205, 0.6208, 0.7611], ["B", 0.3499, 0.3584, 0.819], ["O", 0.9496, 0.0037, 0.5269], ["O", 0.1884, 0.3852, 0.6162], ["O", 0.8864, 0.4985, 0.5715], ["O", 0.208, 0.928, 0.6915], ["O", 0.2392, 0.2948, 0.8418], ["O", 0.5558, 0.0594, 0.381], ["Si", 0.8395, 0.746, 0.6026], ["O", 0.9363, 0.4613, 0.2192], ["O", 0.8797, 0.4834, 0.8162], ["B", 0.0477, 0.6663, 0.4708], ["O", 0.5403, 0.054, 0.621], ["Si", 0.0134, 0.1339, 0.7054], ["O", 0.2411, 0.0642, 0.6171], ["O", 0.3539, 0.906, 0.2549], ["B", 0.5926, 0.3937, 0.5093], ["O", 0.9009, 0.8581, 0.4694], ["Si", 0.9889, 0.6447, 0.5632], ["B", 0.2199, 0.7683, 0.5973], ["B", 0.1145, 0.6678, 0.3938], ["O", 0.606, 0.8884, 0.8463], ["O", 0.8757, 0.6692, 0.2357], ["O", 0.058, 0.2483, 0.8852], ["O", 0.6771, 0.9276, 0.3764], ["O", 0.7926, 0.8726, 0.8909], ["O", 0.1566, 0.7851, 0.3761], ["B", 0.2714, 0.557, 0.878], ["O", 0.9855, 0.0687, 0.7538], ["O", 0.2273, 0.9393, 0.45], ["B", 0.8722, 0.1354, 0.4431], ["O", 0.795, 0.0568, 0.3135], ["O", 0.2882, 0.1803, 0.7014], ["Si", 0.5095, 0.4349, 0.5881], ["O", 0.3229, 0.6596, 0.906], ["O", 0.3644, 0.2987, 0.7807], ["O", 0.9117, 0.3335, 0.8617], ["Si", 0.4732, 0.1246, 0.3691], ["O", 0.6371, 0.0552, 0.5392], ["Si", 0.985, 0.3063, 0.5051], ["B", 0.5944, 0.6928, 0.5775], ["O", 0.2738, 0.8965, 0.5945], ["O", 0.3904, 0.6361, 0.7104], ["Si", 0.9473, 0.8732, 0.3572], ["Si", 0.7179, 0.8522, 0.8432], ["O", 0.5327, 0.5919, 0.7522], ["O", 0.8093, 0.6424, 0.6423], ["O", 0.3466, 0.6112, 0.5226], ["O", 0.7075, 0.3262, 0.8495], ["O", 0.3258, 0.6586, 0.3175], ["B", 0.4431, 0.7117, 0.294], ["O", 0.2428, 0.5604, 0.8321], ["O", 0.9778, 0.209, 0.5446], ["O", 0.625, 0.0924, 0.2711], ["O", 0.4982, 0.807, 0.2645], ["O", 0.6948, 0.3334, 0.7591], ["O", 0.7795, 0.1224, 0.6145], ["B", 0.5253, 0.0822, 0.6656], ["O", 0.8667, 0.3264, 0.512], ["O", 0.4885, 0.6355, 0.3125], ["Si", 0.9806, 0.7338, 0.2753], ["Si", 0.5953, 0.206, 0.2741], ["O", 0.4237, 0.9982, 0.6904], ["O", 0.0605, 0.562, 0.3679], ["B", 0.8399, 0.3785, 0.8461], ["B", 0.7818, 0.9766, 0.3476], ["B", 0.9786, 0.1028, 0.5548], ["O", 0.0847, 0.9522, 0.3826], ["O", 0.9779, 0.2445, 0.4554], ["Si", 0.8555, 0.7279, 0.4426], ["O", 0.3602, 0.3167, 0.404], ["O", 0.9226, 0.1604, 0.8114], ["O", 0.9399, 0.8809, 0.6245], ["O", 0.9596, 0.3075, 0.6442], ["Si", 0.7278, 0.4198, 0.8052], ["Si", 0.1076, 0.3793, 0.661], ["Si", 0.8695, 0.3646, 0.261], ["B", 0.2406, 0.8692, 0.2517], ["Si", 0.6443, 0.0177, 0.4071], ["O", 0.0924, 0.6968, 0.604], ["O", 0.3657, 0.4309, 0.7089], ["O", 0.5283, 0.755, 0.5789], ["Si", 0.7905, 0.3744, 0.543], ["O", 0.3721, 0.3669, 0.6123], ["O", 0.9104, 0.7195, 0.5608], ["B", 0.4296, 0.5538, 0.7244], ["O", 0.2502, 0.0239, 0.5378], ["Si", 0.5235, 0.9807, 0.5023], ["O", 0.9498, 0.4207, 0.3087], ["B", 0.179, 0.3294, 0.8743], ["B", 0.5968, 0.5411, 0.4499], ["O", 0.1132, 0.4372, 0.5099], ["O", 0.7497, 0.4487, 0.6796], ["O", 0.862, 0.7467, 0.3875], ["B", 0.9031, 0.964, 0.483], ["O", 0.8883, 0.1013, 0.6761], ["Si", 0.3729, 0.4523, 0.4123], ["O", 0.2744, 0.3763, 0.544], ["O", 0.4455, 0.4757, 0.831], ["O", 0.263, 0.0632, 0.2272], ["O", 0.4856, 0.2204, 0.4099], ["O", 0.5211, 0.5582, 0.4203], ["O", 0.7423, 0.99, 0.2258], ["H", 0.4466, 0.8475, 0.2586], ["H", 0.9046, 0.5164, 0.2102], ["H", 0.6639, 0.9107, 0.2279], ["H", 0.8601, 0.7184, 0.2133], ["H", 0.6408, 0.9667, 0.8642], ["H", 0.4347, 0.8039, 0.8275], ["H", 0.8126, 0.9584, 0.9015], ["H", 0.3216, 0.732, 0.8941]]}, "definitions": "The barrier for holes is the channel's valence edge less the insulator's, and that for electrons is the insulator's conduction edge less the channel's. By our own rule, the glass's valence edge passes over one filled level for every 20 anions, which in oxides usually puts it 0.2 to 0.7 eV under the highest, and with nitrogen can put it further. Its conduction edge passes over up to as many empty levels that are spread over fewer than ten atoms.", "run_times": ["r²SCAN and HSE06 on the channel in our DFT code, 2 runs (3 to 12 atoms): 17 to 235 s each on 16 vCPUs (AMD EPYC, Intel Xeon).", "melt, quench and vibrations of the glass with PET-MAD, 6 runs (121 atoms): 1,122 to 1,188 s each on 4 vCPUs (Intel Xeon).", "r²SCAN relaxation of the glass in our DFT code, 6 runs (121 atoms): 136 to 361 s each on 16 vCPUs (AMD EPYC, Intel Xeon).", "levels of the glass in our DFT code, once with HSE06 and twice with dielectric-dependent PBE0, 6 runs (121 atoms): 180 to 384 s each on 16 vCPUs (AMD EPYC, Intel Xeon).", "melt and quench of the film with PET-MAD, 16 runs (177 atoms): 1,316 to 3,251 s each on 4 vCPUs (AMD EPYC, Intel Xeon).", "relaxation of the sheet on the film with PET-MAD and D3, 16 runs (213 atoms): 492 to 1,033 s each on 4 vCPUs (AMD EPYC, Intel Xeon).", "r²SCAN+rVV10 relaxation of the stack in our DFT code, 16 runs (213 atoms): 92 to 293 s each on 16 vCPUs (AMD EPYC, Intel Xeon)."]}